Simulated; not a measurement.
{"material": "amorphous Zn₀.₉Hf₀.₁O₁.₁ on 4H-SiC", "family": "amorphous insulators on GaN and silicon carbide", "design": {"channel": "4H-SiC", "host": "Zn", "guest": "Hf", "share": 0.1, "nitrogen": 0}, "what": "one cell of amorphous Zn₀.₉Hf₀.₁O₁.₁", "formula": "Hf6Zn58O70", "method": "Quenched from the melt with the learned potential PET-MAD, which also gave the vibrations, and relaxed with its cell in r²SCAN (our DFT code). The gap with vibrations is from one snapshot, so its difference from the gap at rest is noisy. A gap is at Γ. It passes over one filled level for every 20 anions, and up to as many empty ones that are spread over fewer than ten atoms. The optical permittivity is from r²SCAN in VASP.", "check_against_measurements": {"summary": "Barriers for holes were compared with 18 photoemission values from three groups, mostly of simple oxides on GaN. A change of insulator within one group's values was 0.63 eV off, against 1.03 eV for predicting no change, but among the metal oxides alone it was hardly better than predicting no change. Barriers for electrons failed the same check (1.6 eV off, no better than no change), and oxynitrides, the interface's own dipole and the other properties are unchecked.", "properties": {"barrier for holes": {"bar": "missed, with an error in a change of 0.63 eV, where 0.5 was allowed and predicting no change gives 1.03", "least_change_taken_as_resolved": "0.65 eV"}}, "failed": {"barrier for electrons": "an error in a change of 1.63 eV, against a bar of 0.50 and 1.60 for predicting no change"}}, "known_limit": "Against 12 measured cases on GaN and SiC, ten of this method's conduction edges were within about 0.8 eV, as often high as low. MgO's was about 3 eV too low, and that of an oxide of Al and Ti 1.5 eV too high. So a change in the barrier for electrons between insulators was no better than predicting none.", "caveats": ["By our own rule, a cell is partly crystallised if its cations' strongest Bragg peak is over half a perfect crystal's. Glassy ones have 0.15 to 0.4 of it, and some lie between.", "The hybrid's gaps of these glasses can miss those of real films by about 2 eV either way. Silica's is 9.9 eV against a measured 8.9 (Afanas'ev and Stesmans, 2000), and MgO's barriers on GaN are 2.3 eV for holes and 0.1 for electrons, against a measured 1.2 and 2.8 (Supardan and colleagues, 2019)."], "quench_ps": 15.3, "partly_crystallised": false, "density_g_cm3": 5.91, "optical_permittivity_zz": 4.17, "gap_ev": {"r2scan": 1.663, "hse06": 2.861, "dielectric_dependent_pbe0": 3.488, "dielectric_dependent_pbe0_with_vibrations": 3.343}, "cations": {"Hf": {"anions_around": 6.0, "median_bond_angstrom": 2.093}, "Zn": {"anions_around": 3.983, "median_bond_angstrom": 1.974}}, "largest_force_left_ev_angstrom": 0.017, "structure_from_learned_potential": {"lattice_angstrom": [[11.908, 0.0, 0.0], [0.0, 11.908, 0.0], [0.0, 0.0, 11.908]], "sites_fractional": [["O", 0.9315, 0.545, 0.5657], ["O", 0.3939, 0.9307, 0.9305], ["O", 0.9166, 0.9701, 0.9556], ["Zn", 0.8538, 0.4452, 0.2019], ["O", 0.2677, 0.8665, 0.3567], ["Zn", 0.1012, 0.5647, 0.3173], ["Zn", 0.2929, 0.5099, 0.7408], ["Zn", 0.1978, 0.2787, 0.7757], ["Zn", 0.7152, 0.8629, 0.6446], ["O", 0.1559, 0.9624, 0.9976], ["O", 0.763, 0.4388, 0.4079], ["Zn", 0.0119, 0.1501, 0.4339], ["Zn", 0.1936, 0.5747, 0.5391], ["O", 0.3394, 0.1949, 0.0189], ["Zn", 0.7257, 0.2906, 0.7671], ["Zn", 0.3896, 0.6855, 0.8632], ["O", 0.8159, 0.3787, 0.8664], ["Hf", 0.394, 0.9236, 0.2462], ["O", 0.3167, 0.3887, 0.8438], ["Zn", 0.289, 0.2094, 0.244], ["Hf", 0.2651, 0.3654, 0.0068], ["O", 0.955, 0.2755, 0.528], ["O", 0.6618, 0.9397, 0.0171], ["O", 0.45, 0.2726, 0.2209], ["O", 0.1623, 0.6076, 0.7037], ["Zn", 0.7808, 0.9028, 0.9071], ["O", 0.7858, 0.616, 0.1804], ["O", 0.6779, 0.8512, 0.8013], ["Zn", 0.6621, 0.3557, 0.5032], ["O", 0.7191, 0.6667, 0.416], ["O", 0.5118, 0.0202, 0.1732], ["O", 0.1544, 0.2172, 0.3611], ["Zn", 0.6461, 0.7012, 0.8431], ["Zn", 0.7499, 0.2984, 0.0087], ["Zn", 0.5198, 0.8627, 0.0097], ["O", 0.6124, 0.2085, 0.0117], ["O", 0.1411, 0.4741, 0.9844], ["O", 0.7579, 0.6382, 0.9515], ["Zn", 0.4183, 0.4945, 0.4955], ["Zn", 0.9009, 0.6989, 0.5342], ["Zn", 0.0698, 0.9709, 0.8615], ["Zn", 0.806, 0.5365, 0.8248], ["Zn", 0.4895, 0.1655, 0.1043], ["O", 0.4379, 0.5891, 0.7399], ["O", 0.8609, 0.0777, 0.4314], ["Hf", 0.9309, 0.42, 0.4422], ["Zn", 0.195, 0.7751, 0.7008], ["O", 0.5818, 0.7762, 0.5734], ["O", 0.0691, 0.8222, 0.7977], ["O", 0.1815, 0.2167, 0.6088], ["O", 0.5, 0.8806, 0.3687], ["O", 0.93, 0.4534, 0.0622], ["Zn", 0.6363, 0.7981, 0.3797], ["O", 0.5596, 0.5624, 0.1955], ["Zn", 0.7619, 0.2375, 0.2657], ["O", 0.2317, 0.6049, 0.2246], ["Zn", 0.0715, 0.6757, 0.8702], ["Zn", 0.6332, 0.0768, 0.9248], ["Zn", 0.4428, 0.2859, 0.8002], ["Zn", 0.8601, 0.6864, 0.3013], ["O", 0.946, 0.5422, 0.3128], ["O", 0.3851, 0.9817, 0.5963], ["Zn", 0.8947, 0.6129, 0.0425], ["O", 0.2828, 0.0497, 0.2172], ["O", 0.2873, 0.4382, 0.5932], ["O", 0.0688, 0.1411, 0.148], ["Zn", 0.6632, 0.6238, 0.5631], ["O", 0.578, 0.3535, 0.8016], ["O", 0.2091, 0.3384, 0.1723], ["O", 0.3538, 0.7931, 0.7347], ["Zn", 0.4877, 0.2443, 0.3768], ["Zn", 0.2818, 0.7045, 0.3582], ["O", 0.1368, 0.8763, 0.5844], ["O", 0.0285, 0.7053, 0.0352], ["Zn", 0.0156, 0.864, 0.0514], ["Zn", 0.2692, 0.9221, 0.5067], ["O", 0.568, 0.4823, 0.5502], ["Zn", 0.4381, 0.7084, 0.6179], ["O", 0.745, 0.1235, 0.8115], ["Zn", 0.0223, 0.5053, 0.6951], ["O", 0.9694, 0.5484, 0.846], ["Zn", 0.2717, 0.8483, 0.9982], ["Zn", 0.6578, 0.6216, 0.0759], ["Zn", 0.1805, 0.1246, 0.0321], ["Zn", 0.1246, 0.0205, 0.2491], ["Zn", 0.5618, 0.4868, 0.7211], ["O", 0.8686, 0.8241, 0.6249], ["O", 0.6916, 0.5935, 0.7234], ["O", 0.6459, 0.2286, 0.3851], ["O", 0.1117, 0.4401, 0.4364], ["Zn", 0.3826, 0.0896, 0.9025], ["O", 0.656, 0.0015, 0.5692], ["O", 0.8027, 0.0884, 0.2038], ["O", 0.7089, 0.3625, 0.1605], ["O", 0.0539, 0.9937, 0.3913], ["Hf", 0.9941, 0.3759, 0.9289], ["Zn", 0.8963, 0.1191, 0.8567], ["O", 0.1348, 0.26, 0.9397], ["Zn", 0.4327, 0.9297, 0.7584], ["Zn", 0.3122, 0.4577, 0.2348], ["Zn", 0.0634, 0.2822, 0.2293], ["Zn", 0.3318, 0.1347, 0.6152], ["Zn", 0.7288, 0.1314, 0.4932], ["O", 0.9212, 0.7988, 0.3937], ["Zn", 0.6304, 0.1034, 0.6923], ["O", 0.2523, 0.6947, 0.9518], ["Zn", 0.9225, 0.0947, 0.0924], ["O", 0.3558, 0.6465, 0.4912], ["O", 0.3304, 0.1755, 0.7723], ["O", 0.3891, 0.7982, 0.1341], ["O", 0.524, 0.6984, 0.969], ["O", 0.919, 0.3129, 0.2926], ["O", 0.5207, 0.0592, 0.8009], ["O", 0.0044, 0.0673, 0.7418], ["O", 0.3532, 0.4057, 0.3769], ["O", 0.3736, 0.2096, 0.4788], ["Zn", 0.1666, 0.6128, 0.0703], ["Hf", 0.8809, 0.9557, 0.3198], ["Hf", 0.2326, 0.318, 0.4772], ["O", 0.9836, 0.9321, 0.1886], ["Zn", 0.5429, 0.3975, 0.1601], ["Zn", 0.081, 0.8348, 0.4303], ["O", 0.0442, 0.3508, 0.7552], ["Zn", 0.4251, 0.6343, 0.1038], ["Zn", 0.0211, 0.2127, 0.6597], ["O", 0.9051, 0.2235, 0.983], ["O", 0.6923, 0.2419, 0.6147], ["O", 0.3852, 0.4727, 0.0822], ["O", 0.1301, 0.6799, 0.4314], ["O", 0.7328, 0.8827, 0.2829], ["Zn", 0.6723, 0.991, 0.1739], ["Zn", 0.9942, 0.9121, 0.6628], ["Zn", 0.6793, 0.5433, 0.3104], ["Zn", 0.5197, 0.9325, 0.5198]]}, "structure_after_r2scan": {"lattice_angstrom": [[11.756, 0.032, -0.264], [0.032, 11.648, 0.162], [-0.264, 0.162, 12.284]], "sites_fractional": [["O", 0.9317, 0.5423, 0.5577], ["O", 0.3934, 0.9322, 0.9236], ["O", 0.9152, 0.9701, 0.9621], ["Zn", 0.8563, 0.4477, 0.1966], ["O", 0.2799, 0.8758, 0.3506], ["Zn", 0.1143, 0.5612, 0.3128], ["Zn", 0.293, 0.4996, 0.7359], ["Zn", 0.1835, 0.2746, 0.7989], ["Zn", 0.7033, 0.8665, 0.6513], ["O", 0.1559, 0.9613, 0.0003], ["O", 0.7675, 0.443, 0.3981], ["Zn", 0.0338, 0.1443, 0.4483], ["Zn", 0.1931, 0.5689, 0.5358], ["O", 0.3401, 0.1962, 0.0156], ["Zn", 0.7331, 0.2909, 0.7609], ["Zn", 0.3857, 0.6755, 0.8677], ["O", 0.8076, 0.3862, 0.8649], ["Hf", 0.4015, 0.9251, 0.2421], ["O", 0.3134, 0.3848, 0.8506], ["Zn", 0.2966, 0.2112, 0.2462], ["Hf", 0.2674, 0.3681, 0.0103], ["O", 0.9564, 0.2741, 0.5212], ["O", 0.6597, 0.9469, 0.0119], ["O", 0.4568, 0.2706, 0.2264], ["O", 0.1634, 0.6, 0.6905], ["Zn", 0.7758, 0.9049, 0.9096], ["O", 0.7883, 0.6264, 0.179], ["O", 0.6689, 0.8582, 0.8034], ["Zn", 0.6766, 0.3583, 0.5008], ["O", 0.715, 0.6742, 0.4312], ["O", 0.5163, 0.0229, 0.1677], ["O", 0.17, 0.2174, 0.353], ["Zn", 0.6348, 0.704, 0.8426], ["Zn", 0.7426, 0.304, 0.0032], ["Zn", 0.5195, 0.8642, 0.0109], ["O", 0.6043, 0.2132, 0.0022], ["O", 0.14, 0.4798, 0.9831], ["O", 0.7569, 0.6457, 0.952], ["Zn", 0.4215, 0.486, 0.5018], ["Zn", 0.8683, 0.6945, 0.5277], ["Zn", 0.068, 0.9674, 0.8649], ["Zn", 0.8053, 0.5502, 0.8267], ["Zn", 0.4915, 0.1743, 0.1034], ["O", 0.4377, 0.5821, 0.7492], ["O", 0.8746, 0.0676, 0.4342], ["Hf", 0.9379, 0.4217, 0.4367], ["Zn", 0.1893, 0.771, 0.7023], ["O", 0.5647, 0.7805, 0.5875], ["O", 0.0688, 0.8188, 0.8007], ["O", 0.1668, 0.1866, 0.5772], ["O", 0.5119, 0.8923, 0.367], ["O", 0.927, 0.4551, 0.0582], ["Zn", 0.6497, 0.8125, 0.3753], ["O", 0.5649, 0.5697, 0.199], ["Zn", 0.7655, 0.2416, 0.2707], ["O", 0.2425, 0.6057, 0.2259], ["Zn", 0.0743, 0.674, 0.8821], ["Zn", 0.6215, 0.0844, 0.9127], ["Zn", 0.4294, 0.2795, 0.7914], ["Zn", 0.8805, 0.6946, 0.2882], ["O", 0.9556, 0.5447, 0.3033], ["O", 0.3662, 0.9701, 0.5877], ["Zn", 0.8936, 0.6204, 0.0453], ["O", 0.2862, 0.0526, 0.2045], ["O", 0.2956, 0.4206, 0.5975], ["O", 0.0668, 0.1328, 0.1536], ["Zn", 0.643, 0.6333, 0.5678], ["O", 0.5717, 0.3311, 0.7744], ["O", 0.2104, 0.3405, 0.1683], ["O", 0.349, 0.7898, 0.7444], ["Zn", 0.493, 0.2447, 0.3844], ["Zn", 0.2877, 0.7139, 0.369], ["O", 0.1239, 0.8717, 0.5888], ["O", 0.0314, 0.7073, 0.0388], ["Zn", 0.0197, 0.8698, 0.0615], ["Zn", 0.2336, 0.9497, 0.4896], ["O", 0.576, 0.4791, 0.5526], ["Zn", 0.4241, 0.7076, 0.6293], ["O", 0.7392, 0.1199, 0.8097], ["Zn", 0.0178, 0.5077, 0.6929], ["O", 0.9712, 0.5497, 0.8391], ["Zn", 0.2752, 0.8475, 0.995], ["Zn", 0.6571, 0.6301, 0.0745], ["Zn", 0.1853, 0.1211, 0.0489], ["Zn", 0.1355, 0.0073, 0.2537], ["Zn", 0.5642, 0.4811, 0.7199], ["O", 0.8542, 0.8167, 0.626], ["O", 0.6832, 0.6001, 0.7273], ["O", 0.6555, 0.2274, 0.3875], ["O", 0.1206, 0.4391, 0.4368], ["Zn", 0.3728, 0.0919, 0.9009], ["O", 0.6464, 0.0073, 0.5682], ["O", 0.8116, 0.0921, 0.2027], ["O", 0.7107, 0.3617, 0.1532], ["O", 0.0836, 0.9922, 0.4007], ["Hf", 0.9891, 0.3808, 0.9302], ["Zn", 0.8944, 0.1193, 0.8555], ["O", 0.1282, 0.2609, 0.952], ["Zn", 0.4282, 0.9303, 0.755], ["Zn", 0.3204, 0.4529, 0.2375], ["Zn", 0.0664, 0.2777, 0.2296], ["Zn", 0.3237, 0.1243, 0.621], ["Zn", 0.7433, 0.125, 0.4971], ["O", 0.9113, 0.7998, 0.3981], ["Zn", 0.6237, 0.1138, 0.6838], ["O", 0.2517, 0.6911, 0.9544], ["Zn", 0.9198, 0.1039, 0.087], ["O", 0.3557, 0.6398, 0.4996], ["O", 0.3036, 0.1709, 0.7705], ["O", 0.3957, 0.8017, 0.1303], ["O", 0.524, 0.6967, 0.9724], ["O", 0.9237, 0.315, 0.2904], ["O", 0.5068, 0.0713, 0.7855], ["O", 0.9979, 0.0646, 0.7457], ["O", 0.3635, 0.3995, 0.3792], ["O", 0.3893, 0.2068, 0.4951], ["Zn", 0.1707, 0.6125, 0.0774], ["Hf", 0.886, 0.9596, 0.3143], ["Hf", 0.2425, 0.3084, 0.4775], ["O", 0.0, 0.9089, 0.207], ["Zn", 0.5481, 0.4016, 0.1644], ["Zn", 0.066, 0.8212, 0.4479], ["O", 0.0386, 0.3447, 0.7559], ["Zn", 0.4256, 0.6366, 0.1112], ["Zn", 0.0212, 0.2102, 0.6571], ["O", 0.8985, 0.2257, 0.977], ["O", 0.7145, 0.2417, 0.6113], ["O", 0.3915, 0.4714, 0.0873], ["O", 0.1362, 0.679, 0.4222], ["O", 0.7411, 0.8825, 0.2688], ["Zn", 0.6774, 0.9975, 0.162], ["Zn", 0.9833, 0.9027, 0.6679], ["Zn", 0.6851, 0.5609, 0.3142], ["Zn", 0.5048, 0.9326, 0.5177]]}, "run_times": ["r²SCAN and HSE06 on the channel's crystal in our DFT code (8 atoms): 8 s on 16 vCPUs (Intel Xeon).", "melt, quench and vibrations of the glass with PET-MAD, 6 runs (134 atoms): 1,139 to 3,505 s each on 4 vCPUs (AMD EPYC, Intel Xeon).", "r²SCAN relaxation of the glass in our DFT code, 6 runs (134 atoms): 157 to 312 s each on 16 vCPUs (AMD EPYC, Intel Xeon).", "levels of the glass in our DFT code, once with HSE06 and twice with dielectric-dependent PBE0, 6 runs (134 atoms): 590 to 1,061 s each on 16 vCPUs (AMD EPYC, Intel Xeon).", "melt and quench of the insulator on the channel with PET-MAD, 10 runs (306 atoms): 820 to 2,465 s each on 16 vCPUs (AMD EPYC, Intel Xeon).", "r²SCAN relaxation of the stack in our DFT code, 10 runs (402 atoms): 261 to 783 s each on 16 vCPUs (AMD EPYC, Intel Xeon)."]}